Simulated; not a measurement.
{"formula": "Tl3CuNb2Se12", "space_group": "P2_1/c", "property": "relaxed structure and ground state", "method": {"name": "MS2", "program": "VASP 6.6.1", "in_general": "The crystal is relaxed with density functional theory in VASP, a plane-wave PAW code, using MS2, a meta-GGA functional, with spin. DFT starts from a learned potential's guess (PET-MAD or PET-OMat) where that lies near the starting structure, and from the starting structure too where the guess goes far. A few collinear magnetic orders are tried wherever a moment survives, and the relaxation keeps the starting symmetry unless such an order lowers it. All this is at 0 K, for perfectly ordered crystals, without zero-point energy, spin–orbit coupling, a Hubbard U or long-range dispersion forces. VASP gives the energies, forces and stresses, and our own optimiser moves the atoms and the cell, with the stress corrected for the finite cutoff. In our tests, runs on one structure settled in states up to 0.17 eV per atom apart, and volumes were up to 8% too small.", "caveats": ["Spin–orbit coupling, which is left out, may narrow this gap. In our tests on 202 insulators with thallium, pooled over methods from PBE and r²SCAN to hybrids and G₀W₀, it took 0.15 eV off the gap in the median, and up to 1.0."]}, "structure": {"cell": {"a": 9.702, "b": 13.475, "c": 16.92, "beta": 118.57}, "sites": [["Tl", "4e", 0.0981, 0.093, 0.2384], ["Tl", "4e", 0.2451, 0.5761, 1.0004], ["Tl", "4e", 0.3298, 0.1251, 0.8595], ["Cu", "4e", 0.1097, 0.1931, 0.4315], ["Nb", "4e", 0.2116, 0.7276, 0.2159], ["Nb", "4e", 0.4108, 0.2238, 0.5877], ["Se", "4e", 0.0006, 0.6391, 0.6261], ["Se", "4e", 0.0108, 0.1107, 0.0216], ["Se", "4e", 0.0671, 0.7051, 0.7979], ["Se", "4e", 0.0796, 0.569, 0.151], ["Se", "4e", 0.1354, 0.2323, 0.5785], ["Se", "4e", 0.3273, 0.7197, 0.6147], ["Se", "4e", 0.3479, 0.6635, 0.3895], ["Se", "4e", 0.3609, 0.6034, 0.8193], ["Se", "4e", 0.3578, 0.1589, 0.4399], ["Se", "4e", 0.3998, 0.0869, 0.0673], ["Se", "4e", 0.3915, 0.0701, 0.6733], ["Se", "4e", 0.4895, 0.6802, 0.2425]], "relaxed_in": "MS2", "starting_structure": "a measured one from the Crystallography Open Database", "before_relaxation": {"space_group": "P2_1/c", "cell": {"a": 9.575, "b": 13.172, "c": 16.83, "beta": 117.73}, "sites": [["Tl", "4e", 0.1076, 0.0904, 0.2336], ["Tl", "4e", 0.2391, 0.5797, 0.9969], ["Tl", "4e", 0.3253, 0.1179, 0.85], ["Cu", "4e", 0.1068, 0.1846, 0.4272], ["Nb", "4e", 0.2169, 0.7251, 0.2229], ["Nb", "4e", 0.4102, 0.222, 0.5837], ["Se", "4e", 0.0029, 0.6411, 0.6298], ["Se", "4e", 0.0041, 0.1147, 0.0177], ["Se", "4e", 0.0619, 0.7072, 0.8011], ["Se", "4e", 0.0881, 0.562, 0.1612], ["Se", "4e", 0.1307, 0.2258, 0.575], ["Se", "4e", 0.3333, 0.7203, 0.6204], ["Se", "4e", 0.3531, 0.6585, 0.3968], ["Se", "4e", 0.3597, 0.6012, 0.8231], ["Se", "4e", 0.3629, 0.1553, 0.4382], ["Se", "4e", 0.3916, 0.0844, 0.0617], ["Se", "4e", 0.3942, 0.0644, 0.6711], ["Se", "4e", 0.4973, 0.6792, 0.247]]}}, "values": {"volume_Å3_per_atom": 26.98, "density_g_per_cm3": 6.19, "formation_energy_eV_per_atom": -0.46, "band_gap_eV": 1.21, "least_direct_gap_eV": 1.23, "magnetic_order": "none"}, "measured": ["Measured at 175 K: a = 9.575 Å, b = 13.172 Å, c = 16.830 Å and β = 117.73° (McGuire et al., Chemistry of Materials, 2005; COD 4000525). The relaxed volume is 3.4% larger. In the measured cell, the relaxed fractional coordinates put every atom within 0.18 Å of its measured place."], "notes_on_the_results": {"notes": ["Relaxed Tl₃CuNb₂Se₁₂: space group P2_1/c, 72 atoms in the primitive cell, 26.98 Å³ per atom, 6.19 g/cm³", "Neighbours: Tl1 has 6 Se at 3.07 to 3.55 Å and 1 Cu at 3.49 Å [1 more Se at 3.73 Å]. Tl2 has 8 Se at 3.24 to 3.75 Å [2 more Se at 3.88 to 3.89 Å]. Tl3 has 7 Se at 3.17 to 3.67 Å [3 more Se at 3.91 to 3.98 Å]. Cu has 4 Se at 2.38 to 2.49 Å and 2 Nb at 2.88 and 2.95 Å [CuSe₄ tetrahedron, angles 91 to 116°]. Nb1 and Nb2 have 7 Se at 2.46 to 2.86 Å and 1 Cu at 2.88 to 2.95 Å [distorted NbSe₇ pentagonal bipyramid]. Se1 has 2 Se at 2.48 and 2.80 Å, 1 Cu at 2.49 Å, 1 Nb at 2.60 Å and 2 Tl at 3.33 and 3.55 Å. Se2 has 2 Se at 2.40 and 2.48 Å (92° apart) and 1 Tl at 3.36 Å. Se3 has 1 Nb at 2.56 Å, 3 Se (1 at 2.80, 1 at 2.99 and 1 at 3.02 Å) and 3 Tl (1 at 3.07, 1 at 3.48 and 1 at 3.64 Å). Se4 has 1 Cu at 2.38 Å, 1 Nb at 2.46 Å (Cu–Se–Nb 75°) and 3 Tl (1 at 3.11, 1 at 3.55 and 1 at 3.61 Å). Se5 has 1 Se at 2.40 Å, 1 Cu at 2.44 Å and 1 Nb at 2.60 Å. Se6, Se10 and Se11 have 1 Se at 2.39 to 2.42 Å, 1 Nb at 2.56 to 2.59 Å (Se–Se–Nb 62 to 64°) and 2 Tl at 3.24 to 3.67 Å. Se7 has 2 Se at 2.42 and 2.99 Å and 2 Nb at 2.66 and 2.72 Å. Se8 has 2 Se at 2.39 and 3.02 Å, 2 Nb at 2.59 and 2.81 Å and 2 Tl at 3.47 and 3.75 Å. Se9 has 1 Cu at 2.39 Å, 1 Nb at 2.46 Å (Cu–Se–Nb 73°) and 4 Tl (2 at 3.17 to 3.25 and 2 at 3.65 to 3.66 Å). Se12 has 1 Se at 2.39 Å and 2 Nb at 2.59 and 2.86 Å. The shortest Nb–Nb distance is 3.64 Å and Tl–Nb 3.89 Å.", "DFT ends in this structure both from the starting structure and from a learned potential's guess.", "Formation energy: −0.460 eV per atom, from hcp Tl (space group P6_3/mmc), fcc Cu (space group Fm-3m), bcc Nb (space group Im-3m) and trigonal Se (space group P3_121).", "Magnetism: no moments survive from a start with parallel spins.", "Band gap (MS2): 1.21 eV, indirect, from the zone-boundary point k = (0.5, 0, 0) to Γ. The least direct gap is 1.23 eV, at Γ. Spin–orbit coupling, which is left out, may narrow this gap. In our tests on 202 insulators with thallium, pooled over methods from PBE and r²SCAN to hybrids and G₀W₀, it took 0.15 eV off the gap in the median, and up to 1.0. Here k is in the reciprocal axes of the conventional cell."]}, "run_times": {"this_calculation": ["The learned potential PET-MAD, first guess at the structure, which DFT may not use (72 atoms): 20 s on 4 vCPUs (Intel Xeon).", "VASP, MS2 single point, 2 runs (72 atoms, 4 k-points, spin-polarised, light settings): 39 to 43 min each on 16 vCPUs (Intel Xeon).", "The learned potential PET-OMat, finite-difference Hessian to precondition DFT's relaxation, 4 runs (72 atoms): 23 to 26 s each on 4 vCPUs, summing to 97 s.", "VASP, MS2 relaxation, 4 runs (72 atoms): from 85 min (2 k-points, 5 steps) to 5.8 h (4 k-points, 10 steps) on 32 vCPUs, summing to 11 h.", "VASP, MS2 single point with band energies (72 atoms, 6 k-points, bands at 180 k-points): 4.7 h on 32 vCPUs (Intel Xeon).", "Together these used 519 vCPU-hours."]}}